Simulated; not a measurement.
{"formula": "GaBr", "space_group": "C2/m", "property": "refractive index and optical absorption", "method": {"name": "r²SCAN+rVV10 by independent particles, moved to HSE06's gap, without excitons, local fields, phonons or spin–orbit coupling", "program": "dft", "known_error": "In our tests on 54 crystals with direct gaps over 1.2 eV, it missed the refractive index measured below the gap by 3% on average, while Abbe numbers were about a quarter too high, and absorption near the edge was often only half the measured."}, "notes": ["Local fields would lower the index and the absorption most for light polarised perpendicular to its layers. In our tests on four layered semiconductors, that index less the one within the layers was 0.2 to 0.6 too high, so a large birefringence may be half the real one, and a small one many times too small or of the wrong sign.", "The onsets share the error of HSE06's gap. In our tests on 31 oxides and halides of Zn, Cd, Ga, In, Ge, Sn or Sb, HSE06's gap was nearly always narrower than the measured one, by 0.55 eV on average.", "Coordinates of k are in the reciprocal axes of the conventional cell."], "caution": "The crystal's structure or ground state is in some doubt; see the notes after the results.", "values": {"refractive_index_at_long_wavelengths": 2.48, "electronic_permittivity": 6.4, "refractive_index_at_589_nm": 2.41, "refractive_index_at_589_nm_by_polarisation": {"along b": 2.81, "nearly perpendicular to the ab plane": 2.16, "at 8° from a": 2.26}, "birefringence_at_long_wavelengths": 1.111, "birefringence_at_589_nm": 0.647, "abbe_number": null, "onset_of_direct_absorption_at_1_per_μm_eV": 1.46, "onset_above_band_gap_eV": 0.3, "onset_of_direct_absorption_at_10_per_μm_eV": 1.51, "direct_absorption_at_589_nm_per_μm": 15, "efficiency_of_an_ideal_solar_cell_0.5_μm_thick_by_direct_absorption_percent": 24.1}, "structure": {"cell": {"a": 8.763, "b": 4.589, "c": 6.761, "beta": 112.96}, "sites": [["Ga", "4i", 0.2016, 0, -0.0004], ["Br", "4i", 0.0893, 0, 0.296]], "relaxed_in": "r²SCAN+rVV10", "starting_structure": "a calculated one from the Open Quantum Materials Database"}, "ground_state": {"method": "r²SCAN+rVV10", "program": "dft", "energy_above_hull_meV_per_atom": 29, "magnetic_order": "none"}, "notes_on_the_results": {"notes": ["Every transition is moved up by 0.50 eV, which makes the least direct gap 1.46 eV, as in HSE06. The band gap in HSE06 is 1.17 eV, and without phonons nothing is absorbed between the two.", "The transition across r²SCAN+rVV10's least direct gap, at the zone-boundary point k = (1, 0, −0.5), is allowed: its Kane energy 2|p|²/m is 4.53 eV, as a mean over polarisations.", "Some polarisation reaches 1 per μm at 1.46 eV, and at 3.99 eV all of them do, a spread of 2.53 eV. The first polarisation lies along b and the last nearly perpendicular to the ab plane, 90° apart.", "Up to 8 eV, the mean ε₂, smoothed by 0.1 eV, has peaks of 6.5 at 1.6 eV, 3.5 at 2.8 eV and 8.9 at 6.3 eV.", "Light of 589 nm lies above the direct gap, so the index there is the real part of a complex one, which we haven't tested and which can change fast with the wavelength. The mean index doesn't rise from 656 nm to 486, where it is 2.52 and 2.19, so it has no Abbe number.", "The mean indices, the absorption, its onsets and the efficiency are from n and k averaged over the three principal polarisations, whose permittivities are the eigenvalues of the complex tensor. The electronic permittivity is the mean of those eigenvalues in the static limit, and so needn't be the mean index squared. At 589 nm the three polarisations have indices of 2.16, 2.26 and 2.81, and coefficients 4πk/λ of 0.01, 0.26 and 45 per μm. The onsets that are given for single polarisations are for linear ones, which needn't be these. Where the polarisations differ much, a real film or powder can be far from their mean, depending on its grains' size and orientation.", "Sunlight (AM1.5G) offers 41.7 mA/cm² above the band gap of 1.17 eV, of which a film 500 nm thick on a mirror, with no reflection at its front, absorbs 30.4 by direct transitions. With only the radiative loss of a perfect absorber with that gap, a film's efficiency would be 24.1%.", "The remaining notes are on the crystal's structure and ground state.", "At its size, the gap in r²SCAN+rVV10 is typically 20 to 40% too narrow, by our tests, and can be under half the real one."]}, "run_times": {"this_property": ["HSE06 single point with band energies (4 atoms, 135 k-points, bands at 7 k-points): 9 s on 16 vCPUs (Intel Xeon).", "r²SCAN+rVV10 single point with independent-particle optics (4 atoms, 288 k-points, 43 bands, k·p interpolation between the k-points): 41 s on 4 vCPUs (Intel Xeon).", "r²SCAN+rVV10 single point with independent-particle optics (4 atoms, 288 k-points, 1 k-point for the optics, 8 empty bands): 17 s on 4 vCPUs (Intel Xeon).", "Together these used 6.3 vCPU-minutes."]}}